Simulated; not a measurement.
{"formula": "RbBe4P3", "space_group": "P4/mmm", "property": "refractive index and optical absorption", "method": {"name": "r²SCAN by independent particles, moved to HSE06's gap, without excitons, local fields, phonons or spin–orbit coupling", "program": "dft", "known_error": "In our tests on 54 crystals with direct gaps over 1.2 eV, it missed the refractive index measured below the gap by 3% on average, while Abbe numbers were about a quarter too high, and absorption near the edge was often only half the measured."}, "notes": ["The onsets share the error of HSE06's gap. In our tests on 150 semiconductors to which it gave 1 to 4 eV, HSE06 missed the measured gap by 0.3 eV on average, and was up to about 1 eV too narrow in ionic ones.", "The remaining notes are on the crystal's structure and ground state.", "The gap in r²SCAN is typically 20 to 30% too narrow, by our tests."], "caution": "Some of these results are doubtful; see the notes after them.", "values": {"refractive_index_at_long_wavelengths": 2.75, "electronic_permittivity": 7.59, "refractive_index_at_589_nm": 2.89, "refractive_index_at_589_nm_by_polarisation": {"across c": 2.89, "along c": 2.91}, "birefringence_at_long_wavelengths": 0.118, "birefringence_at_589_nm": 0.02, "abbe_number": null, "onset_of_direct_absorption_at_1_per_μm_eV": 1.62, "onset_above_band_gap_eV": 0.25, "onset_of_direct_absorption_at_10_per_μm_eV": 3.96, "direct_absorption_at_589_nm_per_μm": 3.0, "efficiency_of_an_ideal_solar_cell_0.5_μm_thick_by_direct_absorption_percent": 23.0}, "structure": {"cell": {"a": 3.652, "c": 9.781}, "sites": [["Rb", "1a", 0, 0, 0], ["Be", "4i", 0, 0.5, 0.3564], ["P", "1b", 0, 0, 0.5], ["P", "2h", 0.5, 0.5, 0.239]], "relaxed_in": "r²SCAN", "starting_structure": "a calculated one, made by putting other elements into a structure from the Materials Project or the Crystallography Open Database and relaxing it with the learned potential PET-OMat"}, "ground_state": {"method": "r²SCAN", "program": "dft", "energy_above_hull_meV_per_atom": 0, "magnetic_order": "none"}, "notes_on_the_results": {"notes": ["Every transition is moved up by 0.36 eV, which makes the least direct gap 1.61 eV, as in HSE06. The band gap in HSE06 is 1.37 eV, and without phonons nothing is absorbed between the two.", "The transition across r²SCAN's least direct gap, at Γ, is allowed: its Kane energy 2|p|²/m is 2.15 eV, as a mean over polarisations (3.2 across c and 0.00 along c). That is summed over the 2 transitions within about 0.03 eV of the lowest.", "Some polarisation reaches 1 per μm at 1.61 eV, and at 2.14 eV all of them do, a spread of 0.52 eV. By axis, it is first reached at 1.61 eV across c and 2.14 eV along c.", "Up to 9 eV, the mean ε₂, smoothed by 0.1 eV, has peaks of 1.1 at 1.8 eV, 18 at 4.9 eV and 19 at 5.7 eV.", "Light of 589 nm lies above the direct gap, so the index there is the real part of a complex one, which we haven't tested and which can change fast with the wavelength. The mean index rises by 0.0743 from 656 to 486 nm, for an Abbe number of 25.5, which doesn't count, since the crystal absorbs at or near those wavelengths.", "Sunlight (AM1.5G) offers 33.9 mA/cm² above the band gap of 1.37 eV, of which a film 500 nm thick on a mirror, with no reflection at its front, absorbs 23.4 by direct transitions. With only the radiative loss of a perfect absorber with that gap, a film's efficiency would be 23.0%."]}, "run_times": {"this_property": ["HSE06 single point (8 atoms, 128 k-points): 17 s on 16 vCPUs (Intel Xeon).", "r²SCAN single point with independent-particle optics (8 atoms, 128 k-points, 44 bands, k·p interpolation between the k-points): 16 s on 4 vCPUs (Intel Xeon).", "r²SCAN single point with independent-particle optics (8 atoms, 128 k-points, 1 k-point for the optics, 12 empty bands): 4 s on 4 vCPUs (AMD EPYC).", "Together these used 5.9 vCPU-minutes."]}}